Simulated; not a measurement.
{"material": "amorphous Ti₈₁Ta₁₉ oxide", "family": "optical oxide films and glasses", "design": {"base": "Ti", "second": "Ta", "second_percent": 19, "third": null, "third_percent": 0, "fourth": null, "fourth_percent": 0}, "nominal_atomic_percent": {"O": 67.69, "Ta": 6.14, "Ti": 26.17}, "method": "One cell of this glass, which learned potentials quenched from the melt and DFT then relaxed. One cell's values scatter about the glass's. Springs kept the hot anions from pairing. So fast a quench leaves more disorder than a real glass has, and the composition may really crystallise or unmix. VASP then calculated the cells in r²SCAN+rVV10 at one k-point, without spin. A cell counts as relaxed if no force is over 0.15 eV/Å. A learned potential proposes how the ions follow a strain or a field, and directions in which it slides are pinned. That can leave one cell's modulus a fifth too high. The moduli are Voigt's averages, an upper bound. Neighbours are counted within 1.32 times the cation's usual distance to its three nearest anions, and their means are over the cations. The mean bond length averages each kind of bond's median. The formation energy is from the elements' crystals and molecules, whose runs had their own cutoff and k-meshes, with no correction. The electrons' responses are plain r²SCAN's. The spectrum is of independent electrons on a finer mesh, with the empty bands raised by HSE06's shift. Tauc's line is fitted where α is 30,000 to 200,000 per cm, and no gap is given where it ends well below the cells' lowest transitions. The index is at 633 nm, from ε∞ in a finite field, with that spectrum's dispersion.", "check_against_measurements": {"summary": "Against measurements on dense films and bulk glasses of oxides and oxynitrides, this method's mean error, and its root-mean-square error in a change, were: density 1% low and 5% (45 cases); Young's modulus 18% low and 21% (29 cases); index 1% high and 3% (34 cases); dielectric constant κ 3% low and 37% (76 cases); Tauc gap 13% low and 23% (31 cases, and 1 with no value). Over amorphous materials of all sorts, they were 1% high and 2% for 50 bond lengths, and 1% high and 13% for 53 coordination numbers. No formation energy or thermal conductivity was compared.", "properties": {"density": {"bar": "met", "least_change_taken_as_resolved": "12%"}, "Young's modulus": {"bar": "missed, with an error in a change of 21% (23% among films), against a bar of 11% and 64% for predicting no change", "least_change_taken_as_resolved": "26%"}, "refractive index": {"bar": "missed, with an error in a change of 4.1% among films, against a bar of 3.5% and 19% for predicting no change", "least_change_taken_as_resolved": "7%"}, "dielectric constant κ": {"bar": "missed, with an error in a change of 37% (45% among films), against a bar of 15% and 90% for predicting no change", "least_change_taken_as_resolved": "57%"}, "Tauc gap": {"bar": "missed, with an error in a change of 23%, against a bar of 9% and 39% for predicting no change", "least_change_taken_as_resolved": "26%"}, "mean bond length": {"bar": "missed, with an error in a change of 2.7% among films, against a bar of 2% and 22% for predicting no change", "least_change_taken_as_resolved": "4%"}, "mean coordination number": {"bar": "missed, with an error in a change of 13% (15% among films), against a bar of 10% and 69% for predicting no change", "least_change_taken_as_resolved": "17%"}}}, "atoms_in_the_cell": {"O": 67, "Ta": 6, "Ti": 26}, "density_g_per_cm3": 4.817, "youngs_modulus_gpa": 108.824, "mean_coordination": 5.688, "mean_bond_length_angstrom": 1.943, "formation_energy_ev_per_atom": -3.22, "static_dielectric_constant": 26.952, "refractive_index": 2.35, "tauc_gap_ev": 3.975, "bulk_modulus_gpa": 92.862, "shear_modulus_gpa": 41.705, "electronic_dielectric_constant": 5.203, "hse06_gap_between_levels_at_gamma_ev": 4.173, "failures": [], "structure_from_the_learned_potential": {"cubic_cell_side_angstrom": 10.557, "positions_angstrom": {"O": [[3.361, 0.477, 4.177], [2.674, 0.895, 6.499], [9.97, 4.383, 7.685], [6.433, 6.875, 4.851], [2.852, 1.169, 1.676], [0.877, 1.828, 3.751], [0.067, 6.444, 2.034], [8.121, 0.623, 0.457], [4.849, 7.157, 1.813], [0.897, 7.169, 7.602], [7.109, 8.797, 8.417], [3.988, 9.333, 0.408], [1.669, 7.672, 3.532], [8.678, 0.863, 7.847], [3.393, 5.91, 7.177], [8.757, 0.806, 4.433], [1.257, 5.833, 5.462], [7.188, 3.048, 0.66], [2.698, 8.702, 6.099], [7.658, 3.106, 6.201], [5.497, 1.698, 4.461], [9.116, 8.206, 1.026], [5.842, 4.838, 2.997], [4.991, 2.676, 10.27], [5.296, 4.674, 8.405], [9.682, 2.389, 9.528], [2.922, 1.069, 9.694], [9.822, 9.095, 9.033], [6.55, 8.929, 0.589], [10.305, 2.491, 5.901], [7.387, 5.729, 10.409], [4.718, 5.248, 0.146], [1.005, 10.152, 4.928], [9.683, 2.018, 2.145], [2.513, 6.741, 9.418], [9.545, 4.421, 0.904], [10.167, 9.399, 6.54], [4.003, 3.372, 1.939], [2.059, 9.243, 8.645], [9.305, 5.78, 5.112], [8.839, 6.959, 7.373], [5.135, 1.922, 7.146], [5.019, 4.375, 5.817], [4.524, 8.168, 8.376], [8.033, 6.264, 2.524], [2.395, 5.389, 1.464], [5.435, 0.819, 1.844], [7.943, 9.098, 5.629], [1.299, 2.881, 1.06], [7.356, 3.395, 8.603], [4.483, 8.847, 3.675], [0.593, 0.364, 0.23], [6.958, 9.266, 3.011], [8.19, 3.72, 3.738], [10.104, 6.383, 9.934], [9.86, 8.051, 3.934], [2.609, 3.853, 9.478], [1.25, 8.427, 0.464], [5.756, 0.355, 9.396], [9.823, 10.06, 2.521], [2.063, 3.584, 6.567], [3.101, 3.032, 4.452], [1.707, 9.832, 2.485], [0.363, 4.341, 3.419], [3.462, 5.708, 3.92], [0.69, 0.765, 7.994], [5.356, 9.771, 6.008]], "Ta": [[8.91, 2.759, 7.575], [4.194, 5.401, 2.172], [9.503, 2.462, 4.103], [4.199, 1.82, 3.078], [6.29, 8.689, 4.718], [3.184, 4.798, 5.556]], "Ti": [[8.203, 9.646, 1.554], [2.511, 9.166, 4.113], [8.971, 2.689, 0.614], [7.335, 5.394, 3.846], [0.379, 8.423, 2.154], [2.967, 7.668, 7.685], [5.708, 9.134, 9.435], [8.636, 8.684, 7.494], [0.793, 4.574, 1.675], [0.161, 6.205, 4.02], [6.266, 4.353, 10.009], [0.624, 7.629, 9.422], [9.65, 9.672, 4.721], [10.256, 5.896, 6.801], [6.007, 3.454, 7.07], [3.091, 2.547, 0.151], [5.106, 8.896, 1.828], [9.986, 0.444, 9.176], [1.393, 10.005, 6.862], [4.556, 0.81, 5.812], [1.72, 2.174, 5.51], [0.938, 1.064, 2.004], [2.359, 10.04, 10.363], [8.847, 6.239, 0.807], [3.579, 5.281, 9.163], [6.189, 1.379, 0.261]]}}, "structure_relaxed_by_dft": {"cubic_cell_side_angstrom": 10.545, "positions_angstrom": {"O": [[3.215, 0.613, 4.292], [2.737, 0.853, 6.618], [10.033, 4.361, 7.692], [6.371, 6.898, 4.831], [2.842, 1.151, 1.701], [0.847, 1.866, 3.711], [0.079, 6.461, 2.069], [8.154, 0.571, 0.358], [4.81, 7.198, 1.862], [0.891, 7.139, 7.611], [7.111, 8.77, 8.419], [3.952, 9.316, 0.381], [1.698, 7.697, 3.543], [8.631, 0.841, 7.849], [3.361, 5.87, 7.163], [8.735, 0.82, 4.449], [1.269, 5.801, 5.474], [7.188, 3.018, 0.618], [2.646, 8.672, 6.067], [7.728, 3.151, 6.167], [5.512, 1.518, 4.399], [9.098, 8.203, 1.04], [5.846, 4.84, 2.95], [5.0, 2.671, 10.215], [5.311, 4.686, 8.372], [9.662, 2.392, 9.51], [2.898, 1.087, 9.706], [9.803, 9.049, 9.048], [6.513, 8.932, 0.57], [10.307, 2.438, 5.906], [7.392, 5.721, 10.413], [4.743, 5.26, 0.133], [0.994, 10.308, 5.022], [9.627, 2.004, 2.153], [2.507, 6.738, 9.411], [9.52, 4.431, 0.955], [10.163, 9.332, 6.554], [4.025, 3.361, 1.907], [2.069, 9.21, 8.629], [9.308, 5.794, 5.113], [8.794, 6.887, 7.397], [5.219, 1.942, 7.113], [5.038, 4.372, 5.771], [4.511, 8.092, 8.355], [8.03, 6.291, 2.547], [2.391, 5.382, 1.42], [5.423, 0.792, 1.767], [7.932, 9.073, 5.629], [1.286, 2.88, 1.068], [7.389, 3.416, 8.562], [4.444, 9.0, 3.663], [0.569, 0.362, 0.246], [6.945, 9.261, 2.999], [8.183, 3.751, 3.694], [10.129, 6.344, 9.973], [9.902, 8.096, 3.962], [2.624, 3.863, 9.454], [1.246, 8.446, 0.486], [5.703, 0.326, 9.327], [9.787, 10.07, 2.512], [2.111, 3.448, 6.448], [3.161, 3.034, 4.346], [1.657, 9.866, 2.564], [0.364, 4.347, 3.425], [3.447, 5.663, 3.886], [0.626, 0.736, 8.069], [5.338, 9.719, 6.072]], "Ta": [[8.982, 2.738, 7.547], [4.19, 5.408, 2.134], [9.482, 2.488, 4.126], [4.179, 1.799, 3.04], [6.268, 8.713, 4.717], [3.172, 4.757, 5.534]], "Ti": [[8.186, 9.647, 1.552], [2.508, 9.192, 4.17], [8.976, 2.716, 0.615], [7.3, 5.394, 3.84], [0.377, 8.445, 2.184], [2.94, 7.636, 7.631], [5.682, 9.09, 9.391], [8.63, 8.619, 7.486], [0.787, 4.582, 1.681], [0.178, 6.213, 4.038], [6.288, 4.337, 9.957], [0.645, 7.591, 9.446], [9.63, 9.707, 4.773], [10.257, 5.882, 6.809], [6.062, 3.497, 7.023], [3.092, 2.577, 0.149], [5.078, 8.941, 1.808], [9.84, 0.394, 9.228], [1.373, 10.062, 6.939], [4.586, 0.796, 5.854], [1.831, 1.999, 5.363], [0.888, 1.053, 1.985], [2.34, 10.025, 10.315], [8.829, 6.251, 0.834], [3.593, 5.296, 9.148], [6.177, 1.355, 0.19]]}}, "run_times": ["melt and quench on the learned potential PET-MAD-S 1.6 (with VASP's single points, to correct its pressure), 6 runs (99 atoms): 4,064 to 7,987 s each on 4 vCPUs (AMD EPYC, Intel Xeon).", "r²SCAN+rVV10 relaxation in VASP, 6 runs (99 atoms): 562 to 6,571 s each on 16 vCPUs (AMD EPYC, Intel Xeon).", "r²SCAN response to a field in VASP, 4 runs (99 atoms): 1,022 to 2,225 s each on 16 vCPUs (AMD EPYC, Intel Xeon).", "r²SCAN+rVV10 force constants in VASP, 4 runs (99 atoms): 730 to 1,206 s each on 16 vCPUs (AMD EPYC).", "r²SCAN+rVV10 elastic constants in VASP, 6 runs (99 atoms): 985 to 3,644 s each on 16 vCPUs (AMD EPYC).", "HSE06 levels in VASP, 4 runs (99 atoms): 293 to 501 s each on 16 vCPUs (AMD EPYC).", "r²SCAN optical spectrum in VASP, 4 runs (99 atoms): 686 to 1,109 s each on 16 vCPUs (AMD EPYC)."]}